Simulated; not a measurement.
{"film": "amorphous Ga–Zn oxide (Ga:Zn = 1:5)", "defect": "an oxygen vacancy", "method": "Plane-wave PAW DFT in VASP 6.6.1, with the potentials In_d, Ga_d_GW, Zn, O and H, at 450 eV, in a periodic amorphous cell of about 72 metal atoms, made self-consistent at the one k-point (¼, ¼, ¼). Each run begins with a rough one in PBEsol, which in a charged cell gives a BRMIX warning, as it starts from neutral atoms. Every run is a single point at a structure that r²SCAN relaxed in our DFT code, in a cell that a learned potential had quenched. A defect's structure is a minimum from a search about one site. It needn't be the lowest there, nor its charge the stable one. The cell has one defect for about 100 O, and a uniform background cancels any charge. Its O are matched to the perfect film's by the least movement, which also names any vacant site, and a distance from the defect is from the nearest of that site and its H. The O K edge is the absorption of X-rays by one O's 1s electron, in the dipole approximation, as the mean of three polarisations. The cell is made self-consistent, without spin, with a whole 1s electron or half of one taken from that O and from the cell, in the meta-GGA r²SCAN or LAK. With that density held, the empty levels are found at four special k-points. A line's energy is its level, plus the cost in total energy of the whole hole in the same functional, plus one constant for each method, which puts crystalline ZnO's highest peak at 537.6 eV, the median of seven published spectra, which span 1.1 eV. Lines are Gaussians, 1 eV wide at half height, and there are no vibrations or excitations of a second electron. Everything is for 528 to 548 eV. The edge is where the cross-section first reaches 0.25 Mb, the mean energy is weighted by it, and a peak is a maximum that stands out by 3% of the highest. An initial-state shift is the depth of r²SCAN's 1s level with no hole, less the mean in the perfect cell. For that, the levels of the half of the atoms that lie furthest from the defect are aligned with the perfect cell's. The O is the hydroxyl's, or at a vacancy the one within 4 Å whose level the vacancy changes most, up or down. It's compared with the O at the same site of the perfect film. A film's spectrum would be the mean over all its O. In, Ga and Zn count as bonded to O within 2.65, 2.35 and 2.5 Å, and to H within 2.45, 2.2 and 2.25, and H to O within 1.3.", "film's_making": "The film is modelled by 7 cubic, periodic and stoichiometric cells of 150 atoms, with no surface and no hydrogen of their own. A learned potential cooled each from a melt, at 30 K/ps from 1,900 to 700 K, at no pressure. Most compositions were cooled more slowly, but those like this one then tend to crystallise. 1 more of this film's cells was dropped for beginning to crystallise. r²SCAN relaxed the cells to zero pressure, though a cube keeps a shear stress of about 1 GPa, and aged them: it put a vacancy (neutral, and +2) or a proton at each O, or a hydride beside each metal atom, relaxed, undid that and relaxed again, and kept any form that was over 0.04 eV lower with no O–O or metal–metal bond. A wider search can still find lower ones. A sputtered or ALD film isn't made so, and its structure may differ.", "known_errors": "At three sites in r²SCAN with a whole hole, a 3×3×3 mesh in place of the four k-points changed the cross-section by 1% on average, and moved the edge and peaks by at most 0.1 eV, though a faint peak can come or go. No larger cell was tried, and no second code has repeated a spectrum.", "lab_check": "Six measured peaks of crystalline β-Ga₂O₃, In₂O₃ and Mg(OH)₂ were compared with our nearest ones. On the scale that we had fixed beforehand, from the highest peaks of ZnO and MgO, r²SCAN's with a whole hole were 1.0 eV off on average, or 30% of the peaks' spacing, which misses our bar of 15%. That matched different peaks of MgO, so after seeing the spectra we set the scale here on ZnO alone. On it the miss is 0.5 eV (15%) with a whole hole in either functional, which is no fresh test. Half a hole does as well on the oxides, but gives no separate first peak in the hydroxide. The heights weren't checked, and we found no measured spectrum of a film like these or of a defect.", "series": "O K edges: oxygen vacancies in amorphous Ga–Zn oxide (Ga:Zn = 1:5)", "cell": {"name": "cell 2, site 72", "atoms_with_no_defect": "Ga12 Zn60 O78", "side_Å": 12.43, "film's_density_g/cm³": 5.27}, "charge": "0", "metals_about_the_vacant_site_in_the_perfect_film": "GaZn2", "atoms_within_4_Å_of_the_defect_or_described_below,_by_their_numbers_in_this_cell,_xyz_in_Å": "the vacant site: 0.00 0.00 0.00; Ga 0: -0.13 -0.85 1.30; Zn 66: 1.49 0.61 -0.13; Zn 23: -0.34 -0.94 -1.38; O 86: 1.14 2.43 0.38; O 95: -0.28 0.43 2.70; O 138: 1.40 -1.93 1.51; O 100: -1.67 -1.81 1.52; O 121: -0.96 0.05 -2.96; O 122: 0.89 -2.42 -1.83; Zn 41: -1.71 1.62 2.20; O 93: 2.76 0.60 -1.61; Ga 7: -0.32 3.24 -0.27; Zn 59: 2.15 -2.54 -0.45; O 145: -1.88 -2.28 -1.72; O 84: -1.96 2.84 0.53; O 73: 3.34 0.40 1.23; Zn 62: -2.04 -2.99 0.06; Zn 15: -1.80 1.81 -2.80; Zn 67: 2.69 -0.85 2.62; O 131: -0.72 3.27 -2.02", "O": "atom 86", "is": "the most changed O within 4 Å", "neighbours_(and_how_many_O_each_metal_has)": "Ga at 1.79 Å (4 O), Zn at 1.92 Å (3 O), Zn at 1.93 Å (4 O)", "from_the_defect_Å": 2.71, "in_the_perfect_film": "Ga at 1.79 Å (4 O), Zn at 1.92 Å (4 O), Zn at 1.93 Å (4 O)", "moved_from_there_Å": 0.23, "initial-state_shift_in_r²SCAN_eV": 0.06, "of_which_the_change_from_the_perfect_film_eV": 0.18, "absorption_in_the_perfect_film": {"cross-section_in_Mb_at_every_0.5_eV_from_528_eV": {"r²SCAN, whole hole": "0.00 0.00 0.00 0.00 0.00 0.01 0.04 0.12 0.24 0.43 0.59 0.68 0.76 0.84 0.94 1.05 1.09 1.09 0.94 0.76 0.64 0.55 0.53 0.52 0.49 0.47 0.47 0.45 0.41 0.37 0.38 0.43 0.44 0.42 0.39 0.36 0.37 0.37 0.38 0.37 0.34", "r²SCAN, half a hole": "0.00 0.00 0.00 0.00 0.00 0.02 0.06 0.12 0.22 0.38 0.53 0.65 0.69 0.73 0.84 0.99 1.16 1.29 1.28 1.14 0.85 0.70 0.67 0.65 0.62 0.64 0.62 0.56 0.50 0.49 0.52 0.53 0.52 0.48 0.44 0.44 0.44 0.45 0.43 0.40 0.38", "LAK, whole hole": "0.00 0.00 0.00 0.00 0.00 0.01 0.05 0.13 0.26 0.44 0.58 0.68 0.78 0.85 0.94 1.02 1.03 1.04 0.90 0.75 0.62 0.51 0.50 0.50 0.47 0.46 0.46 0.44 0.39 0.35 0.36 0.41 0.43 0.41 0.38 0.35 0.36 0.37 0.38 0.36 0.33"}, "peaks_in_eV_(and_Mb)": {"r²SCAN, whole hole": "536.3 (1.10), 543.9 (0.44)", "r²SCAN, half a hole": "536.7 (1.30), 543.5 (0.53)", "LAK, whole hole": "536.3 (1.05), 543.9 (0.43)"}, "edge_eV": {"r²SCAN, whole hole": 532.02, "r²SCAN, half a hole": 532.09, "LAK, whole hole": 531.97}, "mean_energy_eV": {"r²SCAN, whole hole": 538.67, "r²SCAN, half a hole": 539.0, "LAK, whole hole": 538.62}}, "absorption_with_the_defect": {"cross-section_in_Mb_at_every_0.5_eV_from_528_eV": {"r²SCAN, whole hole": "0.00 0.00 0.00 0.00 0.00 0.01 0.04 0.14 0.27 0.46 0.63 0.69 0.77 0.78 0.78 0.90 1.05 1.18 1.03 0.78 0.64 0.54 0.53 0.53 0.50 0.49 0.51 0.51 0.50 0.44 0.40 0.41 0.40 0.35 0.31 0.30 0.31 0.32 0.34 0.37 0.37", "r²SCAN, half a hole": "0.00 0.00 0.00 0.00 0.00 0.03 0.07 0.14 0.28 0.49 0.58 0.64 0.71 0.68 0.73 0.87 1.08 1.28 1.28 1.17 0.89 0.72 0.68 0.64 0.63 0.66 0.66 0.67 0.62 0.55 0.54 0.52 0.46 0.40 0.37 0.37 0.37 0.38 0.41 0.41 0.39", "LAK, whole hole": "0.00 0.00 0.00 0.00 0.00 0.01 0.05 0.15 0.28 0.47 0.61 0.68 0.78 0.79 0.80 0.90 1.02 1.10 0.95 0.75 0.63 0.52 0.50 0.51 0.49 0.49 0.50 0.50 0.49 0.42 0.38 0.39 0.39 0.34 0.30 0.29 0.31 0.32 0.35 0.37 0.36"}, "peaks_in_eV_(and_Mb)": {"r²SCAN, whole hole": "536.5 (1.18)", "r²SCAN, half a hole": "536.7 (1.30), 541.4 (0.67)", "LAK, whole hole": "536.4 (1.10)"}, "edge_eV": {"r²SCAN, whole hole": 531.94, "r²SCAN, half a hole": 531.93, "LAK, whole hole": 531.89}, "mean_energy_eV": {"r²SCAN, whole hole": 538.6, "r²SCAN, half a hole": 538.9, "LAK, whole hole": 538.56}}, "change_from_the_perfect_film_eV": {"edge": {"r²SCAN, whole hole": -0.08, "r²SCAN, half a hole": -0.16, "LAK, whole hole": -0.07}, "mean energy": {"r²SCAN, whole hole": -0.07, "r²SCAN, half a hole": -0.1, "LAK, whole hole": -0.07}}, "run_times": ["r²SCAN ground state, with core levels and field gradients, in VASP, 2 runs (149 to 150 atoms): 541 to 567 s each on 16 vCPUs (AMD EPYC).", "r²SCAN single point with a core hole, and its absorption at that density, in VASP, 2 runs (149 to 150 atoms): 1,510 to 1,623 s each on 16 vCPUs (AMD EPYC, Intel Xeon).", "r²SCAN single point with half a core hole, and its absorption at that density, in VASP, 2 runs (149 to 150 atoms): 1,777 to 2,144 s each on 16 vCPUs (AMD EPYC, Intel Xeon).", "LAK single point with a core hole, and its absorption at that density, in VASP, 2 runs (149 to 150 atoms): 1,023 to 1,115 s each on 16 vCPUs (AMD EPYC, Intel Xeon).", "LAK ground state, with core levels and field gradients, in VASP, 2 runs (149 to 150 atoms): 456 to 483 s each on 16 vCPUs (AMD EPYC)."]}